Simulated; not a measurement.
{"formula": "CaSnF6", "space_group": "R-3", "property": "elastic stiffness", "method": {"name": "r²SCAN, from the stresses under strains of about 1% with the atoms relaxed, at 0 K", "program": "dft", "known_error": "In our tests of r²SCAN on semiconductors and insulators without moments, the bulk modulus was typically 6% from the measured one (167 crystals), and the shear modulus 4%, mostly too high (57)."}, "notes": ["The constants are the independent ones, in Voigt's notation, with x along a and y in the plane of a and b.", "The first three moduli are a polycrystal's, as Hill's means of Reuss's and Voigt's bounds, and they give the sound speeds and the Debye temperature. The hydrostatic bulk modulus is a single crystal's, in the limit of zero pressure. The minimum conductivity is Cahill's estimate of what vibrations alone would carry in the same solid fully disordered, at high temperature, and isn't the crystal's.", "An elastically stable crystal can still have unstable vibrations.", "The values leave out spin–orbit coupling.", "The remaining notes are on the crystal's structure and ground state.", "The gap of a halide in r²SCAN is typically 25 to 35% too narrow, by our tests."], "caution": "Some of these results are doubtful; see the notes after them.", "values": {"bulk_modulus_GPa": 6.8, "shear_modulus_GPa": 13.2, "young_modulus_GPa": 24.1, "poisson_ratio": -0.09, "elastically_stable": true, "elastic_constants_GPa": {"C11": 22.8, "C12": -13.7, "C13": 8.4, "C33": 35.9, "C44": 24.8, "C14": -13.5, "C15": -3.8}, "density_g_per_cm3": 3.31, "hydrostatic_bulk_modulus_GPa": 3.9, "bulk_modulus_bounds_GPa": [3.9, 9.7], "shear_modulus_bounds_GPa": [7.6, 18.8], "universal_anisotropy_index": 8.9, "bulk_over_shear_modulus": 0.52, "young_moduli_along_x_y_z_GPa": [8.3, 8.3, 20.4], "linear_compressibilities_along_x_y_z_per_TPa": [148, 148, -41.5], "longitudinal_sound_speed_km_per_s": 2.72, "transverse_sound_speed_km_per_s": 2.0, "mean_sound_speed_km_per_s": 2.15, "debye_temperature_K": 249, "minimum_lattice_thermal_conductivity_W_per_m_K": 0.56}, "structure": {"cell": {"a": 5.678, "c": 14.707}, "sites": [["Ca", "3a", 0, 0, 0], ["Sn", "3b", 0, 0, 0.5], ["F", "18f", 0.0237, 0.4214, 0.2442]], "relaxed_in": "r²SCAN", "starting_structure": "a calculated one from the Materials Project"}, "ground_state": {"method": "r²SCAN", "program": "dft", "energy_above_hull_meV_per_atom": 0, "magnetic_order": "none"}, "notes_on_the_results": {"notes": ["The crystal is so anisotropic that its polycrystal's moduli are only a rough guide."]}, "run_times": {"this_property": ["r²SCAN relaxation in a fixed cell for the elastic constants, 4 runs (8 atoms, 5×5×5 k-mesh, 4 steps): 6 to 10 s each on 16 vCPUs (AMD EPYC), summing to 31 s.", "r²SCAN relaxation in a fixed cell for the elastic constants (8 atoms, 5×5×5 k-mesh, 1 step): 7 s on 4 vCPUs (AMD EPYC).", "Together these used 8.7 vCPU-minutes."]}}